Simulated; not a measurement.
{"material": "amorphous Ge₃₉Te₆₁", "family": "infrared chalcogenide glasses", "design": {"base": "Te", "second": "Ge", "second_percent": 39, "third": null, "third_percent": 0, "fourth": null, "fourth_percent": 0}, "nominal_atomic_percent": {"Ge": 39.0, "Te": 61.0}, "method": "One cell of this glass, which learned potentials quenched from the melt and DFT then relaxed. One cell's values scatter about the glass's. The melts were cooled under a load, which was chosen to bring six trial glasses near their measured densities. So fast a quench leaves more disorder than a real glass has, and the composition may really crystallise or unmix. VASP then calculated the cells in r²SCAN+rVV10 at one k-point, without spin. A cell counts as relaxed if no force is over 0.15 eV/Å. A learned potential proposes how the ions follow a strain or a field, and directions in which it slides are pinned. That can leave one cell's modulus a fifth too high. The moduli are Voigt's averages, an upper bound. Neighbours are counted within 0.4 Å of the sum of their covalent radii but not across four-membered rings, and their means are over the atoms. The mean bond length averages each kind of bond's median. The formation energy is from the elements' crystals and molecules, whose runs had their own cutoff and k-meshes, with no correction. The electrons' responses are plain r²SCAN's. The spectrum is of independent electrons on a finer mesh, with the empty bands raised by HSE06's shift. Tauc's line is fitted where α is 100,000 to 400,000 per cm. The index is at 1550 nm, from that spectrum alone. The index leaves out the defects' absorption, below the Tauc gap or under 0.25 eV in r²SCAN. A nearly gapless cell's index can be a fifth from the others'.", "check_against_measurements": {"summary": "Against measurements on chalcogenide films and glasses, this method's mean error, and its root-mean-square error in a change, were: density 3% low and 4% (32 cases, and 1 with no value); Young's modulus 14% low and 20% (32 cases); index 7% high and 11% (18 cases); dielectric constant κ 4% high and 24% (8 cases, and 2 with no value); Tauc gap 22% low and 29% (27 cases). Over amorphous materials of all sorts, they were 1% high and 2% for 50 bond lengths, and 1% high and 13% for 53 coordination numbers. Between like materials the Tauc gap did no better than predicting no change. There were too few cases to judge dielectric constant κ. No formation energy or thermal conductivity was compared.", "properties": {"density": {"bar": "met", "least_change_taken_as_resolved": "10%"}, "Young's modulus": {"bar": "missed, with an error in a change of 20%, against a bar of 13% and 44% for predicting no change", "least_change_taken_as_resolved": "22%"}, "refractive index": {"bar": "missed, with an error in a change of 11%, against a bar of 3.5% and 22% for predicting no change", "least_change_taken_as_resolved": "13%"}, "mean bond length": {"bar": "missed, with an error in a change of 2.7% among films, against a bar of 2% and 22% for predicting no change", "least_change_taken_as_resolved": "4%"}, "mean coordination number": {"bar": "missed, with an error in a change of 13% (15% among films), against a bar of 10% and 69% for predicting no change", "least_change_taken_as_resolved": "17%"}}, "failed": {"Tauc gap, between like materials": "an error in a change of 29%, against a bar of 9% and 24% for predicting no change"}}, "atoms_in_the_cell": {"Ge": 39, "Te": 61}, "density_g_per_cm3": 5.475, "youngs_modulus_gpa": 24.998, "mean_coordination": 2.9, "mean_bond_length_angstrom": 2.707, "formation_energy_ev_per_atom": 0.061, "refractive_index": 4.726, "tauc_gap_ev": 0.42, "bulk_modulus_gpa": 18.843, "shear_modulus_gpa": 9.773, "hse06_gap_between_levels_at_gamma_ev": 0.657, "failures": ["It gave no response to a field. Its ε∞ was very uneven or far too large, as a level in the gap can make it, and is left out."], "structure_from_the_learned_potential": {"cubic_cell_side_angstrom": 14.67, "positions_angstrom": {"Ge": [[7.549, 2.191, 11.385], [1.131, 13.692, 10.66], [6.407, 5.278, 1.466], [3.255, 0.33, 4.129], [11.076, 9.434, 5.145], [2.84, 8.541, 1.029], [9.014, 0.576, 5.836], [7.845, 6.34, 11.545], [14.311, 2.148, 11.801], [8.463, 13.216, 10.55], [10.01, 7.692, 1.917], [2.431, 11.183, 4.035], [7.261, 13.087, 14.278], [4.871, 11.036, 3.915], [12.586, 10.345, 1.362], [11.158, 12.903, 8.196], [12.912, 12.315, 12.207], [10.751, 12.854, 2.791], [10.756, 5.738, 7.954], [12.305, 1.059, 5.851], [12.784, 6.764, 14.506], [9.504, 8.989, 8.429], [13.596, 0.743, 0.33], [0.191, 3.76, 1.782], [4.57, 4.254, 9.179], [7.074, 2.021, 5.161], [12.66, 4.528, 1.072], [4.164, 14.618, 8.098], [3.842, 12.121, 0.629], [6.888, 11.295, 11.111], [1.168, 6.335, 9.108], [10.272, 9.233, 13.133], [6.868, 1.678, 2.642], [8.423, 4.256, 8.225], [13.421, 4.958, 4.827], [1.288, 9.25, 11.848], [4.639, 12.243, 7.216], [4.763, 8.367, 13.498], [0.143, 4.167, 8.316]], "Te": [[10.289, 7.326, 10.248], [9.153, 7.632, 6.256], [4.318, 1.799, 1.949], [2.41, 7.679, 7.311], [7.891, 4.394, 5.564], [12.704, 7.845, 2.385], [11.909, 2.579, 14.18], [14.479, 1.332, 2.739], [13.244, 14.653, 10.534], [7.903, 14.048, 2.046], [4.719, 0.035, 10.704], [1.951, 10.687, 14.194], [5.469, 9.244, 5.684], [9.063, 11.26, 4.517], [9.308, 4.002, 11.671], [10.547, 1.613, 7.712], [12.018, 13.39, 0.064], [1.25, 9.016, 3.388], [4.792, 14.158, 14.056], [7.338, 7.346, 2.798], [10.663, 0.787, 3.756], [7.306, 1.818, 8.821], [13.954, 7.759, 10.341], [9.871, 10.344, 1.066], [13.103, 9.635, 13.487], [4.654, 1.955, 6.328], [1.51, 0.154, 8.051], [13.135, 13.3, 6.313], [1.017, 5.394, 3.594], [1.141, 6.817, 14.279], [4.32, 11.48, 10.659], [2.071, 13.137, 2.315], [8.171, 3.392, 1.172], [4.542, 7.512, 3.699], [8.666, 12.806, 6.842], [10.492, 11.488, 11.197], [5.451, 13.427, 4.804], [13.129, 11.828, 3.648], [3.357, 5.116, 6.849], [11.308, 4.489, 3.352], [4.502, 4.446, 3.141], [8.705, 0.177, 12.681], [6.584, 6.097, 9.075], [9.975, 6.502, 14.233], [3.826, 8.482, 10.871], [7.257, 9.331, 12.818], [13.16, 6.726, 6.667], [14.38, 2.706, 5.97], [11.698, 10.245, 7.719], [5.776, 10.592, 1.524], [1.728, 4.016, 14.367], [5.552, 5.709, 13.645], [7.218, 10.117, 8.76], [0.309, 11.139, 10.081], [13.524, 5.382, 11.757], [5.077, 2.558, 12.104], [12.456, 3.906, 9.592], [1.148, 0.697, 13.62], [1.686, 2.475, 9.817], [2.917, 5.572, 10.963], [2.023, 11.825, 6.537]]}}, "structure_relaxed_by_dft": {"cubic_cell_side_angstrom": 14.766, "positions_angstrom": {"Ge": [[7.522, 2.406, 11.574], [0.933, 13.518, 10.508], [6.408, 5.069, 1.48], [3.244, 0.228, 4.063], [11.137, 9.523, 5.167], [3.171, 8.392, 0.85], [8.945, 0.531, 6.122], [7.987, 6.591, 11.384], [14.506, 1.976, 11.804], [8.79, 13.337, 10.52], [9.933, 7.92, 2.002], [2.405, 11.283, 3.761], [7.728, 13.245, 14.33], [4.821, 10.992, 3.856], [13.67, 10.145, 1.927], [10.963, 12.988, 8.37], [13.065, 12.662, 12.47], [10.876, 12.847, 2.941], [10.859, 5.754, 7.703], [12.218, 1.141, 6.412], [12.829, 6.852, 14.725], [9.485, 9.037, 8.39], [13.76, 0.821, 0.211], [0.204, 3.855, 1.828], [4.646, 4.24, 9.331], [7.062, 1.951, 5.265], [12.744, 4.651, 1.176], [4.02, 14.489, 7.961], [4.161, 12.141, 0.496], [6.897, 11.595, 11.03], [1.109, 6.21, 9.103], [10.767, 9.78, 13.808], [6.954, 1.554, 2.759], [8.421, 4.414, 8.302], [13.493, 5.09, 4.97], [1.31, 9.405, 11.453], [4.426, 12.126, 7.057], [4.591, 8.686, 13.099], [14.754, 3.988, 8.619]], "Te": [[10.388, 7.263, 10.045], [9.206, 7.667, 6.197], [4.418, 1.681, 1.93], [2.427, 7.445, 7.257], [7.902, 4.335, 5.608], [12.627, 7.795, 2.628], [12.279, 2.865, 14.078], [14.626, 1.372, 2.639], [13.218, 14.745, 10.457], [8.129, 14.137, 2.111], [4.73, 0.007, 10.447], [2.56, 10.536, 13.889], [5.294, 9.321, 5.79], [9.107, 11.289, 4.487], [9.285, 4.224, 11.912], [10.241, 1.641, 8.161], [11.948, 13.754, 14.748], [1.237, 9.145, 2.849], [5.208, 14.134, 13.998], [7.19, 7.222, 2.778], [10.752, 0.806, 4.207], [7.121, 2.1, 8.99], [14.068, 7.697, 10.386], [9.762, 10.572, 1.46], [13.547, 9.93, 14.003], [4.579, 1.827, 6.29], [1.366, 0.06, 8.01], [13.085, 13.438, 6.654], [1.039, 5.33, 3.776], [1.241, 6.88, 14.357], [4.274, 11.857, 10.449], [2.193, 13.19, 1.96], [8.272, 3.27, 1.317], [4.51, 7.39, 3.812], [8.524, 12.848, 7.001], [10.655, 11.562, 11.523], [5.406, 13.394, 4.767], [13.279, 11.934, 3.916], [3.427, 4.858, 6.943], [11.409, 4.462, 3.494], [4.533, 4.264, 3.204], [8.896, 0.351, 12.602], [6.496, 6.214, 9.084], [10.13, 7.009, 14.256], [3.879, 8.787, 10.524], [6.92, 9.983, 13.111], [13.28, 6.964, 6.705], [14.387, 2.837, 6.211], [11.662, 10.37, 7.773], [5.963, 10.595, 1.593], [1.893, 4.188, 14.632], [5.588, 5.526, 13.72], [7.166, 10.031, 8.901], [0.396, 11.038, 9.53], [13.376, 5.536, 12.13], [5.253, 2.924, 12.819], [12.456, 3.905, 9.863], [1.103, 0.314, 13.532], [1.757, 2.343, 9.815], [2.698, 5.275, 10.976], [1.808, 11.79, 6.233]]}}, "run_times": ["melt and quench on a learned NEP in LAMMPS, and an anneal on PET-MAD-S 1.6, 6 runs (100 atoms): 692 to 911 s each on 4 vCPUs (Intel Xeon).", "r²SCAN+rVV10 relaxation in VASP, 6 runs (100 atoms): 716 to 2,021 s each on 16 vCPUs (AMD EPYC, Intel Xeon).", "r²SCAN response to a field in VASP, 3 runs (100 atoms): 1,626 to 4,010 s each on 16 vCPUs (AMD EPYC, Intel Xeon).", "r²SCAN+rVV10 force constants in VASP, 3 runs (100 atoms): 577 to 1,192 s each on 16 vCPUs (AMD EPYC, Intel Xeon).", "r²SCAN+rVV10 elastic constants in VASP, 6 runs (100 atoms): 863 to 1,800 s each on 16 vCPUs (AMD EPYC, Intel Xeon).", "HSE06 levels in VASP, 4 runs (100 atoms): 159 to 262 s each on 16 vCPUs (AMD EPYC).", "r²SCAN optical spectrum in VASP, 4 runs (100 atoms): 444 to 688 s each on 16 vCPUs (AMD EPYC, Intel Xeon).", "r²SCAN response to a field in VASP, with no result: 112 s on 16 vCPUs (AMD EPYC)."]}